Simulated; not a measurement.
{"material": "In(101) on Ta-ended TaN(0001) (ε-TaN structure)", "family": "metal films on conducting carbides and nitrides", "design": {"metal": "In(101)", "substrate": "epsilon-TaN(0001):Ta"}, "interface": "In(101) on Ta-ended TaN(0001) (ε-TaN structure)", "metal_structure": "body-centred tetragonal", "model": "A clean film on a clean face, at 0 K. It is strained to a common cell with at least six of its atoms to a layer, and never to a smaller one or a multiple of that, even where the two lattices match, so it usually meets the face at many different sites. The work of adhesion is the work to part them, or twice the metal's surface energy if that is less. The contact angle follows from it by the Young–Dupré equation.", "method": "r²SCAN+rVV10 with PAW at 450 eV, in the DFT code. The learned potential PET-MAD searched for the face's reconstruction and the film's placing, and DFT relaxed the lowest that it found, with the ceramic's lower half held and the film's outer layers rigid. There is no dipole correction. Each material's crystal and surface energy, and an insulator's band edges, were calculated once beforehand, and aren't among this design's timed runs.", "check_against_measurements": {"summary": "The work of adhesion was compared with published wetting, mostly read at second hand (Samsonov 1980, Xiao 1996, Nicholas 1998, Frage 2002, and others). Nearly all is of liquid drops, whose works were divided by 0.78, the median ratio of the liquids' measured tensions to the calculated surface energies. Only six pairs on these crystals were scored, too few for a verdict. Changes between Ag, Cu, Co and Ni on TiN were 0.89 J/m² off, against 1.68 for predicting none. The one change of substrate was 2.7 J/m² off, against a single doubtful angle for Co on ZrN, so the least change is supported only for a change of metal. On TiN and TiC, Ag, Cu, Co and Sn came out 0.5 to 1.2 J/m² too high. Pairs that reacted in the laboratory or were disputed were left out, though some are allowed here, such as Co on TiC. The angle was not scored, and the height is unchecked. Those six are all on the rock salt structure. Two that were found later, Cu on Mo₂C and Ag on Ti₂SnC, were missed by 0.1 and 0.2 J/m². The second was calculated to wet fully, so its value is just twice silver's surface energy. The other structures are unchecked, as are films of Sb, Bi and compounds.", "properties": {"work of adhesion": {"bar": "missed, with an error in a change of 1.30 J/m² where at most 0.45 was allowed, on 4 independent changes where 8 were needed", "least_change_taken_as_resolved": "1.5 J/m²"}}}, "warnings": ["This face's ending names its highest atoms, or an ionic crystal's highest cation, which needn't make up its whole outer plane."], "caution": "Some of these results are doubtful; see the notes after them.", "work_of_adhesion_J_per_m2": 1.03, "work_to_part_J_per_m2": 3.52, "work_to_part_before_sides_relax_J_per_m2": 3.94, "work_to_part_by_PET_MAD_J_per_m2": 3.23, "given_back_as_sides_relax_J_per_m2": {"film": 0.39, "ceramic": 0.03}, "contact_angle_degrees": 0, "metal_surface_energy_J_per_m2": 0.52, "ceramic_surface_energy_mean_of_both_faces_J_per_m2": 3.96, "first_layer_above_highest_ceramic_atom_angstrom": 2.08, "first_layer_to_nearest_ceramic_atom": {"In–Ta": {"least_angstrom": 2.86, "mean_angstrom": 2.9, "film_atoms": 7, "film_atoms_near_the_least": 7, "near_means_within_angstrom": 0.35}, "In–N": {"least_angstrom": 3.33, "mean_angstrom": 3.76, "film_atoms": 7, "film_atoms_near_the_least": 3, "near_means_within_angstrom": 0.35}}, "in_the_top_angstrom_of_a_cell_of_the_bare_face": "2 Ta", "area_angstrom2": 70.0, "film_principal_strains": [0.0522, -0.0002], "angle_as_laid_between_film_shortest_in_plane_bond_and_face_shortest_repeat_degrees": 10.9, "k_mesh": [3, 3, 1], "crystals": ["TaN is indexed in P-62m, with a = 5.189 Å, c = 2.904 Å, as DFT relaxed it. It started from the Crystallography Open Database's entry 2106407, which PET-MAD relaxed first."], "structure_relaxed_by_PET_MAD": {"cell_angstrom": [[-7.784, -4.494, 0.0], [0.0, -8.988, 0.0], [0.0, 0.0, 28.381]], "elements": ["Ta", "Ta", "Ta", "N", "N", "N", "N", "N", "N", "N", "N", "N", "Ta", "Ta", "Ta", "Ta", "Ta", "Ta", "Ta", "Ta", "Ta", "N", "N", "N", "N", "N", "N", "N", "N", "N", "Ta", "Ta", "Ta", "Ta", "Ta", "Ta", "Ta", "Ta", "Ta", "N", "N", "N", "N", "N", "N", "N", "N", "N", "Ta", "Ta", "Ta", "Ta", "Ta", "Ta", "In", "In", "In", "In", "In", "In", "In", "In", "In", "In", "In", "In", "In", "In", "In", "In", "In", "In", "In", "In", "In", "In", "In", "In", "In", "In", "In", "In"], "positions_angstrom": [[-5.189, -8.988, 5.5], [-2.595, -4.494, 5.5], [-0.0, -0.0, 5.5], [-3.256, -8.988, 5.515], [-0.662, -4.494, 5.515], [-5.851, -4.494, 5.515], [-3.562, -6.168, 5.515], [-0.967, -1.674, 5.515], [-6.156, -10.662, 5.515], [-6.156, -7.314, 5.515], [-3.561, -2.82, 5.515], [-0.967, -7.314, 5.515], [-5.189, -5.992, 6.701], [-2.595, -1.498, 6.701], [-0.0, -5.992, 6.701], [-2.595, -7.49, 6.701], [-0.0, -2.996, 6.701], [-5.189, -2.996, 6.701], [-5.189, -8.988, 8.281], [-2.594, -4.494, 8.281], [0.0, 0.0, 8.281], [-3.151, -8.988, 8.281], [-0.557, -4.494, 8.281], [-5.746, -4.494, 8.281], [-3.613, -6.259, 8.281], [-1.019, -1.765, 8.281], [-6.208, -10.752, 8.281], [-6.208, -7.223, 8.281], [-3.613, -2.729, 8.281], [-1.019, -7.223, 8.281], [-5.198, -5.998, 9.73], [-2.594, -1.499, 9.734], [0.003, -5.99, 9.706], [-2.602, -7.496, 9.712], [0.003, -2.989, 9.738], [-5.188, -2.997, 9.717], [-5.194, -8.988, 11.271], [-2.595, -4.492, 11.219], [-0.004, -0.001, 11.244], [-3.166, -8.99, 11.213], [-0.559, -4.482, 11.166], [-5.748, -4.495, 11.183], [-3.62, -6.25, 11.162], [-1.026, -1.766, 11.22], [-6.204, -10.747, 11.172], [-6.207, -7.226, 11.257], [-3.606, -2.732, 11.198], [-1.022, -7.226, 11.137], [-5.153, -5.951, 12.633], [-2.615, -1.489, 12.636], [-7.81, -10.485, 12.566], [-2.575, -7.454, 12.582], [-0.033, -3.019, 12.652], [-5.193, -11.971, 12.588], [-5.913, -10.186, 14.736], [-7.949, -13.136, 14.138], [-9.194, -15.847, 15.263], [-6.11, -16.201, 15.086], [-12.832, -17.844, 15.14], [-10.066, -18.47, 14.166], [-11.092, -13.225, 15.045], [-10.778, -14.883, 17.656], [-5.156, -12.818, 17.861], [-7.381, -15.537, 17.734], [-11.813, -20.678, 17.592], [-9.656, -18.421, 17.322], [-6.497, -18.781, 17.626], [-8.377, -12.486, 17.134], [-12.308, -13.487, 20.182], [-6.748, -11.561, 20.182], [-8.972, -14.129, 20.182], [-5.636, -14.771, 20.182], [-11.196, -16.696, 20.182], [-7.86, -17.338, 20.182], [-10.084, -19.906, 20.182], [-12.534, -15.537, 22.881], [-6.974, -13.611, 22.881], [-9.198, -16.179, 22.881], [-5.863, -16.821, 22.881], [-11.422, -18.747, 22.881], [-8.086, -19.389, 22.881], [-10.31, -12.969, 22.881]]}, "structure_relaxed_by_DFT": {"cell_angstrom": [[-7.784, -4.494, 0.0], [0.0, -8.988, 0.0], [0.0, 0.0, 28.381]], "elements": ["Ta", "Ta", "Ta", "N", "N", "N", "N", "N", "N", "N", "N", "N", "Ta", "Ta", "Ta", "Ta", "Ta", "Ta", "Ta", "Ta", "Ta", "N", "N", "N", "N", "N", "N", "N", "N", "N", "Ta", "Ta", "Ta", "Ta", "Ta", "Ta", "Ta", "Ta", "Ta", "N", "N", "N", "N", "N", "N", "N", "N", "N", "Ta", "Ta", "Ta", "Ta", "Ta", "Ta", "In", "In", "In", "In", "In", "In", "In", "In", "In", "In", "In", "In", "In", "In", "In", "In", "In", "In", "In", "In", "In", "In", "In", "In", "In", "In", "In", "In"], "positions_angstrom": [[-5.189, -8.988, 5.5], [-2.595, -4.494, 5.5], [-0.0, -0.0, 5.5], [-3.256, -8.988, 5.515], [-0.662, -4.494, 5.515], [-5.851, -4.494, 5.515], [-3.562, -6.168, 5.515], [-0.967, -1.674, 5.515], [-6.156, -10.662, 5.515], [-6.156, -7.314, 5.515], [-3.561, -2.82, 5.515], [-0.967, -7.314, 5.515], [-5.189, -5.992, 6.701], [-2.595, -1.498, 6.701], [-0.0, -5.992, 6.701], [-2.595, -7.49, 6.701], [-0.0, -2.996, 6.701], [-5.189, -2.996, 6.701], [-5.189, -8.988, 8.281], [-2.594, -4.494, 8.281], [0.0, 0.0, 8.281], [-3.151, -8.988, 8.281], [-0.557, -4.494, 8.281], [-5.746, -4.494, 8.281], [-3.613, -6.259, 8.281], [-1.019, -1.765, 8.281], [-6.208, -10.752, 8.281], [-6.208, -7.223, 8.281], [-3.613, -2.729, 8.281], [-1.019, -7.223, 8.281], [-5.192, -5.999, 9.711], [-2.591, -1.502, 9.716], [0.0, -5.987, 9.676], [-2.601, -7.496, 9.695], [-0.001, -2.991, 9.719], [-5.181, -2.999, 9.694], [-5.194, -8.987, 11.197], [-2.595, -4.491, 11.187], [-0.001, -0.013, 11.184], [-3.165, -8.996, 11.169], [-0.56, -4.489, 11.145], [-5.75, -4.511, 11.152], [-3.609, -6.254, 11.152], [-1.024, -1.767, 11.199], [-6.203, -10.749, 11.106], [-6.205, -7.227, 11.205], [-3.602, -2.733, 11.18], [-1.015, -7.232, 11.107], [-5.15, -5.969, 12.616], [-2.614, -1.475, 12.629], [-7.782, -10.503, 12.499], [-2.556, -7.483, 12.555], [-0.009, -3.026, 12.634], [-5.216, -11.984, 12.542], [-5.5, -9.646, 14.168], [-7.829, -13.08, 14.058], [-9.234, -15.842, 15.219], [-6.18, -15.98, 15.15], [-12.634, -17.762, 15.074], [-9.984, -18.479, 14.126], [-10.728, -12.991, 15.222], [-10.789, -14.8, 17.576], [-5.154, -12.599, 17.711], [-7.496, -15.424, 17.673], [-11.91, -20.375, 17.489], [-9.504, -18.326, 17.234], [-6.216, -18.544, 17.242], [-8.206, -12.294, 17.064], [-12.272, -13.423, 19.98], [-6.713, -11.497, 19.98], [-8.937, -14.065, 19.98], [-5.601, -14.707, 19.98], [-11.16, -16.633, 19.98], [-7.825, -17.275, 19.98], [-10.048, -19.843, 19.98], [-12.499, -15.474, 22.679], [-6.939, -13.548, 22.679], [-9.163, -16.116, 22.679], [-5.827, -16.758, 22.679], [-11.387, -18.684, 22.679], [-8.051, -19.326, 22.679], [-10.275, -12.906, 22.679]]}, "work_of_adhesion_is_capped": "The calculated work to part is larger than the metal's own work of cohesion, so the work of adhesion is the latter. The work to part is the interface's, and a margin of under about 0.1 J/m² doesn't settle which would break first.", "notes_on_the_results": {"known_limit": "The work to part is the strained film's, while the metal's surface energy is the unstrained one. The contact angle, the cap on the work of adhesion and any interface energy therefore mix the two, and may be biased where the strain changes the film's area by over 5%, as it does in this cell. The size of that bias wasn't calculated. ", "warnings": ["The first layer's atoms have moved sideways against one another by 0.7 Å in rms, so that layer has turned or rearranged under the rest of the film, and the results are for that structure. In PET-MAD this placing takes 3.23 J/m² to part, against a median of 3.23 for all 16."]}, "run_times": ["search of a film's placings with PET-MAD (82 atoms): 81 s on 16 vCPUs (AMD EPYC).", "r²SCAN+rVV10 relaxation of a slab, 5 runs (28 to 82 atoms): 31 to 269 s each on 16 vCPUs (AMD EPYC)."]}